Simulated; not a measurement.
{"formula": "Cs2MnPdBr6", "space_group": "Fm-3m", "property": "band gap", "method": {"name": "HSE06, without phonons or spin–orbit coupling", "program": "dft", "known_error": "In our tests on 44 magnetic insulators of 3d metals, HSE06 missed the measured gap, mostly an edge of absorption, by 0.7 eV on average, and was usually too wide."}, "notes": ["The least direct gap is taken within one spin.", "HSE06 can hold up moments and open a false gap in a compound that is really a metal, as many with one d electron or a mixed valence are.", "The remaining notes are on the crystal's structure and ground state.", "r²SCAN+U+rVV10 can choose the wrong magnetic order, or give one to a crystal that really has none."], "structure": {"cell": {"a": 10.632}, "sites": [["Cs", "8c", 0.25, 0.25, 0.25], ["Mn", "4a", 0, 0, 0], ["Pd", "4b", 0.5, 0.5, 0.5], ["Br", "24e", 0.2492, 0, 0]], "relaxed_in": "r²SCAN+U+rVV10 (U = 1.7 eV on Mn)", "starting_structure": "a calculated one from the Open Quantum Materials Database"}, "values": {"band_gap_eV": 1.03, "gap_type": "between opposite spins", "valence_top_at": "L", "conduction_bottom_at": "X", "least_direct_gap_eV": 1.41, "least_direct_gap_at": "X", "sizes_of_the_largest_moments_within_atomic_spheres_μB": {"Mn": 4.41, "Pd": 1.14}}, "ground_state": {"method": "r²SCAN+U+rVV10", "program": "dft", "energy_above_hull_meV_per_atom": 45, "band_gap_eV": 0.24, "magnetic_order": "ferrimagnetic"}, "notes_on_the_results": {"notes": ["The valence top is in the minority spin, and the conduction bottom in the other."]}, "run_times": {"this_property": ["HSE06 single point with band energies, 2 runs (10 atoms, 3×3×3 k-mesh, bands at 3 k-points, spin-polarised): 12 to 16 s each on 16 vCPUs."]}}